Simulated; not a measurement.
{"formula": "La2RuAuIn", "space_group": "P2_1/m", "property": "orbital make-up of the electronic states", "method": {"name": "r²SCAN, with Löwdin's projections of the states", "program": "our DFT code", "known_error": "In our tests on 61 crystals, our DFT code and VASP agreed within 0.05 eV on a centre and 1 point on a share nine times in ten, but another choice of orbitals often changes a share by 10 to 60% of itself, and typically moves a centre by 0.1 eV, or by 0.3 for an early metal's d and 0.7 for a metal's p."}, "notes": ["Our DFT code projects the states on free atoms' orbitals, made orthogonal by Löwdin's method, and our own script averages over energy, so counts and shares are approximate.", "A shell's centre is the mean energy of the middle 80% of its filled states, over all its element's atoms, and its marks are the means around their 10% and 90% points. Its count includes its share of the bonds, so a formally empty shell has one too.", "Energies are from the Fermi level, and states are counted down to −12 eV, or −17 for La 5d, In 5s and In 5p. A shell may have gaps between its marks, so its centre is a mean and needn't be a level. Weight in a distant band can pull a mark far out, and the centre too.", "Densities of states are of both spins, and are converged to about 5%, except beside narrow peaks and in dips. Those at the Fermi level are averaged over about 0.1 eV, so beside a steep edge they take in its tail.", "The rest of the states lies in shells that aren't named, such as most elements' outer s, or in no orbital, as between the atoms. Most metals' empty p shells aren't projected on, so their neighbours' counts and shares take in part of that weight.", "The d shell of La is wide enough to take in part of the neighbours' states, so its weight in the filled states and at the Fermi level can be too high.", "The f shell of La is empty in the free atom, so its count is mixed in from other states, and its weight in the filled states and at the Fermi level depends much on the projection.", "These states are calculated without spin–orbit coupling, which would split Au 5d and In 5p."], "structure": {"cell": {"a": 7.962, "b": 4.134, "c": 8.288, "beta": 109.49}, "sites": [["La", "2e", 0.0385, 0.25, 0.2382], ["La", "2e", 0.6472, 0.25, 0.3801], ["Ru", "2e", 0.1119, 0.25, 0.63], ["Au", "2e", 0.6709, 0.25, 0.7917], ["In", "2e", 0.3369, 0.25, 0.958]], "relaxed_in": "r²SCAN", "starting_structure": "a calculated one from the Alexandria database"}, "values": {"filled_shells": {"La 5d": {"electrons_per_atom": 2.1, "centre_eV": -2.19, "lower_mark_eV": -4.9, "upper_mark_eV": -0.4}, "La 4f": {"electrons_per_atom": 0.2, "centre_eV": -1.61, "lower_mark_eV": -3.7, "upper_mark_eV": -0.3}, "Ru 4d": {"electrons_per_atom": 7.4, "centre_eV": -1.91, "lower_mark_eV": -2.9, "upper_mark_eV": -0.9}, "Au 5d": {"electrons_per_atom": 9.6, "centre_eV": -4.77, "lower_mark_eV": -5.1, "upper_mark_eV": -4.2}, "In 5s": {"electrons_per_atom": 1.2, "centre_eV": -5.53, "lower_mark_eV": -7.7, "upper_mark_eV": -1.8}, "In 5p": {"electrons_per_atom": 2.1, "centre_eV": -2.52, "lower_mark_eV": -6.0, "upper_mark_eV": -0.4}}, "states_at_the_fermi_level_per_eV_per_atom": 0.54, "mean_states_per_eV_per_atom_in_ranges_from_the_fermi_level": {"−1.5 to 0 eV": 0.75, "−0.3 to 0 eV": 0.54, "0 to 0.3 eV": 0.59, "0 to 1.5 eV": 0.69}, "shares_at_the_fermi_level_percent": {"La 5d": 38, "In 5p": 17, "Ru 4d": 17, "La 4f": 5, "In 5s": 2, "Au 5d": 2, "the rest": 19}, "states_at_the_fermi_level_per_eV_per_atom_of_its_element": {"La 5d": 0.52, "La 4f": 0.065, "Ru 4d": 0.46, "Au 5d": 0.045, "In 5s": 0.063, "In 5p": 0.48}}, "ground_state": {"method": "r²SCAN", "program": "our DFT code", "energy_above_hull_meV_per_atom": 41, "magnetic_order": "none"}, "notes_on_the_results": {"notes": ["Within 1.5 eV of the Fermi level the density of states, per eV and atom and averaged over about 0.1 eV, is highest (1.13) at −1.15 eV. It stays above half of that from −2.93 to −0.88 eV, which reaches beyond those 1.5 eV. Within 1.5 eV of the Fermi level it is lowest (0.52) at −0.25 eV."]}, "run_times": {"this_property": ["Our DFT code, r²SCAN single point with density of states (10 atoms, 225 k-points, 1,296-point k-mesh for the density of states): 52 s on 16 vCPUs (AMD EPYC)."]}}